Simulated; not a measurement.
{"formula": "IrPTe", "space_group": "P2_13", "property": "lattice thermal conductivity", "of": {"temperature_K": 600}, "method": {"name": "the phonons' Boltzmann equation with three-phonon, four-phonon and isotope scattering, and wave-like tunnelling between branches, on forces from r²SCAN", "program": "The DFT code, phono3py 4.13 and FourPhonon 1.3, with our own scripts for the force constants", "known_error": "In our test of r²SCAN near 300 K on 44 crystals that are bonded in three dimensions, it lay typically 13% above single crystals' measured values and 50% above polycrystals', and one in ten was off by a factor of 2."}, "notes": ["The conductivity is a mean over directions, for the perfect lattice as it is at 0 K, whether or not that survives to this temperature.", "The force constants were fitted to the forces in 90 randomly displaced supercells, with Born charges found by perturbation theory with r²SCAN.", "The strongest bonds set the cubic forces' share, which says little of a loosely held atom.", "The carriers' medians are weighted by the heat that each mode carries, and that of the free path needn't be the product of the other two. These medians follow whichever modes still carry the heat, so more scattering can raise them.", "Branches are counted from the lowest at each wavevector.", "The phonons' mesh has 729 wavevectors, and a listed mode's share of the heat is that of all its equivalent wavevectors together. The modes nearest Γ also stand for the longer waves that the mesh misses, so their shares, and those of the lowest frequencies, depend on the mesh.", "The grains' walls are taken to scatter every phonon.", "The crystal is taken as perfectly ordered, and any mixing of its elements on one kind of site, as in a solid solution, would usually lower the conductivity, and greatly if their masses differ widely.", "Wavevectors q are in the reciprocal axes of the conventional cell.", "The values leave out spin–orbit coupling."], "caution": "The crystal's structure or ground state is in some doubt; see the notes after the results.", "values": {"conductivity_W_per_m_K": 18, "isotopically_pure_conductivity_W_per_m_K": 19, "conductivity_in_100_nm_grains_W_per_m_K": 9.8, "frequency_below_which_heat_is_carried_in_100_nm_grains_cm-1": {"50%": 91, "90%": 131}, "percent_of_heat_by_the_lowest_three_branches_in_100_nm_grains": 68, "lattice_thermal_diffusivity_mm2_per_s": 8.3, "isochoric_heat_capacity_MJ_per_m3_K": 2.17, "heat_carriers": {"median_free_path_nm": 82, "median_speed_km_per_s": 2.6, "median_lifetime_ps": 35, "percent_of_heat_capacity_that_carries_half_the_heat": 3.4}, "frequency_below_which_heat_is_carried_cm-1": {"50%": 87, "90%": 125}, "percent_of_heat_by_frequency_cm-1": {"0 to 20": 3, "20 to 40": 8, "40 to 60": 11, "60 to 80": 24, "80 to 100": 25, "100 to 120": 18, "120 to 140": 8, "over 140": 4}, "percent_of_heat_by_branch": {"1": 29, "2": 23, "3": 23, "4": 9, "5": 5, "6": 2, "7 to 36": 8}, "modes_that_carry_the_most_heat": [{"branch": 3, "at": "q = (2/9, 1/9, 1/9)", "equivalent_wavevectors": 24, "frequency_cm-1": 78, "speed_km_per_s": 4.6, "lifetime_ps": 31, "percent_of_heat": 2.5}, {"branch": 1, "at": "q = (1/9, 1/9, 0)", "equivalent_wavevectors": 12, "frequency_cm-1": 26, "speed_km_per_s": 3.0, "lifetime_ps": 100, "percent_of_heat": 2.5}, {"branch": 3, "at": "q = (1/9, 1/9, 0)", "equivalent_wavevectors": 12, "frequency_cm-1": 46, "speed_km_per_s": 5.2, "lifetime_ps": 34, "percent_of_heat": 2.4}, {"branch": 3, "at": "q = (1/9, 0, 0)", "equivalent_wavevectors": 6, "frequency_cm-1": 36, "speed_km_per_s": 5.7, "lifetime_ps": 45, "percent_of_heat": 2.3}, {"branch": 3, "at": "q = (2/9, 2/9, 1/9)", "equivalent_wavevectors": 24, "frequency_cm-1": 91, "speed_km_per_s": 4.0, "lifetime_ps": 37, "percent_of_heat": 2.3}, {"branch": 1, "at": "q = (1/9, 0, 0)", "equivalent_wavevectors": 6, "frequency_cm-1": 18, "speed_km_per_s": 3.0, "lifetime_ps": 100, "percent_of_heat": 1.5}, {"branch": 2, "at": "q = (1/9, 1/9, 0)", "equivalent_wavevectors": 12, "frequency_cm-1": 32, "speed_km_per_s": 3.6, "lifetime_ps": 39, "percent_of_heat": 1.4}, {"branch": 3, "at": "q = (2/9, 0, 1/9)", "equivalent_wavevectors": 12, "frequency_cm-1": 73, "speed_km_per_s": 4.8, "lifetime_ps": 30, "percent_of_heat": 1.4}], "heat_capacity_weighted_anharmonic_linewidth_percent_of_frequency": 0.47, "cubic_forces_at_classical_thermal_displacements_percent_of_harmonic": 15, "four_phonon_percent_of_heat_carrying_phonons_scattering": 9, "tunnelling_percent_of_conductivity": 0}, "structure": {"cell": {"a": 6.063}, "sites": [["Ir", "4a", 0.2702, 0.2702, 0.2702], ["P", "4a", 0.8686, 0.8686, 0.8686], ["Te", "4a", 0.6295, 0.6295, 0.6295]], "relaxed_in": "r²SCAN", "starting_structure": "a calculated one from the Alexandria database"}, "ground_state": {"method": "r²SCAN", "program": "dft", "energy_above_hull_meV_per_atom": 7, "magnetic_order": "none"}, "notes_on_the_results": {"notes": ["The conductivity would be 11% higher without four-phonon scattering, and 2% higher in the relaxation-time approximation.", "Our own correction for the longest sound waves, which phono3py's mesh samples poorly, gives 6% of the conductivity.", "By the fitted force constants, the lowest optical mode at Γ is 111 cm⁻¹, with 54% of its kinetic energy on Ir and 42% on Te; and the lowest mode of the waves that double the cell, at X, is 78 cm⁻¹, moving the atoms mostly across the wavevector, with 55% of its kinetic energy on Ir and 38% on Te. A mode can be low because its atoms are heavy, so these shares needn't show which atom is held most loosely.", "A separate calculation of its harmonic spectrum, by frozen waves, found no imaginary mode at its own wavevectors.", "The remaining notes are on the crystal's structure and ground state.", "Learned potentials relaxed some other structures of this formula and put them higher, and DFT didn't calculate them, so one may still be lower.", "Without spin–orbit coupling, a narrow gap in r²SCAN of a compound of Sb, Te, Hg or Tl can be too wide as well as too narrow."]}, "run_times": {"this_property": ["Drawing of randomly displaced supercells: 1 s on 4 vCPUs (Intel Xeon).", "r²SCAN single point, 74 runs: from 8 s (48 atoms, 2×2×2 k-mesh) to 32 s (60 atoms, 18 k-points) on 16 vCPUs (AMD EPYC), summing to 18 min.", "r²SCAN single point, 20 runs: from 20 s (36 atoms, 2×2×2 k-mesh) to 31 s (48 atoms, 6 k-points) on 4 vCPUs (AMD EPYC), summing to 8.3 min.", "r²SCAN DFPT permittivity and Born charges with their ground state (12 atoms, 5×5×5 k-mesh, further k-points of its own for the field's response): 17 s on 16 vCPUs (AMD EPYC).", "phono3py and FourPhonon, phonon Boltzmann transport with three-phonon scattering and randomly sampled four-phonon processes, after a fit of force constants to given forces (12 atoms, 729 three-phonon q-points): 93 s on 16 vCPUs (AMD EPYC).", "Together these used 5.9 vCPU-hours."]}}